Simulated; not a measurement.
{"formula": "Au2Sn3", "space_group": "C2/m", "property": "electric field gradients and quadrupole couplings", "method": {"name": "r²SCAN", "program": "dft", "known_error": "These runs use's own PAW data, which differ from the ground state's."}, "notes": ["The gradients are for atoms at rest. Vzz is the tensor's principal value of largest size. A coupling is the size of eQVzz/h, for the isotope's tabulated quadrupole moment Q (Stone, IAEA, INDC(NDS)-0833, 2021). A site's number counts its element's sites in the structure's order.", "Spin–orbit coupling is left out, which can move the gradients at and beside Au and Sn. In our tests it moved some heavy elements' by next to nothing, and Bi's in Bi₂Se₃ by over half."], "caution": "Some of these results are doubtful; see the notes after them.", "values": {"sites": {"Au1": {"Vzz_1e21_V_per_m2": 9.65, "asymmetry": 0.84, "Vzz_axis": "at 67° to its shortest bond (to Sn)", "isotope": "197Au", "quadrupole_coupling_size_MHz": 128, "highest_NQR_line_MHz": 71.0}, "Au2": {"Vzz_1e21_V_per_m2": -6.17, "asymmetry": 0.74, "Vzz_axis": "along b", "isotope": "197Au", "quadrupole_coupling_size_MHz": 81.6, "highest_NQR_line_MHz": 44.4}, "Au3": {"Vzz_1e21_V_per_m2": -11.1, "asymmetry": 1.0, "isotope": "197Au", "quadrupole_coupling_size_MHz": 146, "highest_NQR_line_MHz": 84.5}, "Sn1": {"Vzz_1e21_V_per_m2": 24.8, "asymmetry": 0.38}, "Sn2": {"Vzz_1e21_V_per_m2": 5.52, "asymmetry": 0.41}, "Sn3": {"Vzz_1e21_V_per_m2": 10.0, "asymmetry": 0.28}, "Sn4": {"Vzz_1e21_V_per_m2": -8.57, "asymmetry": 0.08}, "Sn5": {"Vzz_1e21_V_per_m2": -4.73, "asymmetry": 0.98}}}, "structure": {"cell": {"a": 17.551, "b": 4.312, "c": 10.043, "beta": 97.19}, "sites": [["Au", "4i", 0.1367, 0, 0.4684], ["Au", "4i", 0.1896, 0, 0.1492], ["Au", "4i", 0.4664, 0, 0.1742], ["Sn", "2a", 0, 0, 0], ["Sn", "4i", 0.0293, 0, 0.6525], ["Sn", "4i", 0.2912, 0, 0.3918], ["Sn", "4i", 0.3252, 0, 0.0283], ["Sn", "4i", 0.3816, 0, 0.7222]], "relaxed_in": "r²SCAN", "starting_structure": "a calculated one from the Alexandria database"}, "ground_state": {"method": "r²SCAN", "program": "dft", "energy_above_hull_meV_per_atom": 60, "magnetic_order": "none"}, "notes_on_the_results": {"notes": ["At Au1, a coarser mesh of k-points changes the gradient by 5%.", "By Löwdin's projections in the DFT code, Au1's d orbitals hold 9.59 electrons, and dxy + dx²−y² − (dxz + dyz)/2 − dz² is −0.01, with z along the axis of Vzz; Au2's d orbitals hold 9.61 electrons, and dxy + dx²−y² − (dxz + dyz)/2 − dz² is 0.00, with z along the axis of Vzz; Au3's d orbitals hold 9.59 electrons, and dxy + dx²−y² − (dxz + dyz)/2 − dz² is +0.03, with z along the axis of Vzz. These counts move charge from anions to cations, so they compare only between sites with like neighbours, and to about 0.03 electron. A positive imbalance makes Vzz more positive, but uneven p orbitals, which aren't counted, often outweigh it.", "The gradient at Au1, Au2 and Au3 is less sure than the known error says. Those of linear gold(I) were 11 to 38% too small, and those of square-planar gold(III) up to 1.9 mm/s off, most of all where the measured one is near zero.", "At Sn1, Sn2, Sn3, Sn4 and Sn5, a coarser mesh of k-points may change the gradient by up to a quarter, or by 0.04 × 10²¹ V/m² where it is small.", "Where the asymmetry is near 1, Vzz's sign and axis say little.", "The remaining notes are on the crystal's structure and ground state.", "Started from a learned potential's guess instead, DFT relaxes the crystal into another form, with space group C2/m and 24.80 Å³ per atom, which is 7 meV per atom lower.", "The crystal lies 60 meV per atom above another structure of this formula, one from our own calculations in space group Pnma."]}, "run_times": {"this_property": ["r²SCAN single point with electric field gradients (15 atoms, 540 k-points): 78 s on 16 vCPUs (Intel Xeon).", "r²SCAN single point with electric field gradients on a coarser k-mesh as a check (15 atoms, 240 k-points): 4.1 min on 4 vCPUs (Intel Xeon).", "r²SCAN single point (15 atoms, 240 k-points): 34 s on 16 vCPUs (Intel Xeon).", "Together these used 46 vCPU-minutes."]}}